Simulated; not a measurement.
{"formula": "ZnGe12Si16P3", "space_group": "P1", "property": "orbital make-up of the electronic states", "method": {"name": "r²SCAN, with Löwdin's projections of the states", "program": "our DFT code", "known_error": "In our tests on 61 crystals, our DFT code and VASP agreed within 0.05 eV on a centre and 1 point on a share nine times in ten, but another choice of orbitals often changes a share by 10 to 60% of itself, and typically moves a centre by 0.1 eV, or by 0.3 for an early metal's d and 0.7 for a metal's p."}, "notes": ["Our DFT code projects the states on free atoms' orbitals, made orthogonal by Löwdin's method, and our own script averages over energy, so counts and shares are approximate.", "A shell's centre is the mean energy of the middle 80% of its filled states, over all its element's atoms, and its marks are the means around their 10% and 90% points. Its count includes its share of the bonds, so a formally empty shell has one too.", "In our tests against measurement (in arXiv:1505.05245 and arXiv:2007.11150), r²SCAN put the d states of Zn and Cd 1.6 to 3.2 eV too high.", "Energies are from the Fermi level, and states are counted down to −17 eV. A shell may have gaps between its marks, so its centre is a mean and needn't be a level. Weight in a distant band can pull a mark far out, and the centre too.", "Densities of states are of both spins, and are converged to about 5%, except beside narrow peaks and in dips. Those at the Fermi level are averaged over about 0.1 eV, so beside a steep edge they take in its tail.", "The rest of the states lies in shells that aren't named, such as most elements' outer s, or in no orbital, as between the atoms. Most metals' empty p shells aren't projected on, so their neighbours' counts and shares take in part of that weight."], "structure": {"cell": {"a": 6.724, "b": 10.305, "c": 10.32, "alpha": 94.66, "beta": 108.6, "gamma": 96.38}, "sites": [["Zn", "1a", 0.0025, 0.0011, 0.001], ["Ge", "1a", 0.0326, 0.2774, 0.6685], ["Ge", "1a", 0.0615, 0.7015, 0.5637], ["Ge", "1a", 0.1136, 0.3947, 0.1203], ["Ge", "1a", 0.1662, 0.6518, 0.8029], ["Ge", "1a", 0.2216, 0.3396, 0.3557], ["Ge", "1a", 0.3605, 0.1293, 0.3768], ["Ge", "1a", 0.477, 0.084, 0.6158], ["Ge", "1a", 0.4978, 0.5124, 0.5037], ["Ge", "1a", 0.5571, 0.1971, 0.0547], ["Ge", "1a", 0.6666, 0.1469, 0.2937], ["Ge", "1a", 0.6785, 0.5747, 0.187], ["Ge", "1a", 0.8666, 0.2068, 0.9817], ["Si", "1a", 0.2461, 0.7663, 0.252], ["Si", "1a", 0.3099, 0.4471, 0.8139], ["Si", "1a", 0.3584, 0.7171, 0.4815], ["Si", "1a", 0.4113, 0.4006, 0.0425], ["Si", "1a", 0.4437, 0.8251, 0.9386], ["Si", "1a", 0.5409, 0.7831, 0.1712], ["Si", "1a", 0.6044, 0.462, 0.7371], ["Si", "1a", 0.6211, 0.8806, 0.6302], ["Si", "1a", 0.7341, 0.8359, 0.8599], ["Si", "1a", 0.7382, 0.2618, 0.7538], ["Si", "1a", 0.7926, 0.5275, 0.4219], ["Si", "1a", 0.8184, 0.9458, 0.3169], ["Si", "1a", 0.8603, 0.6341, 0.8752], ["Si", "1a", 0.9163, 0.9054, 0.5502], ["Si", "1a", 0.9251, 0.3257, 0.4349], ["Si", "1a", 0.9787, 0.5994, 0.1086], ["P", "1a", 0.1017, 0.9585, 0.2356], ["P", "1a", 0.1762, 0.0704, 0.6938], ["P", "1a", 0.3008, 0.0164, 0.9264]], "relaxed_in": "r²SCAN", "starting_structure": "a calculated one from the Open Quantum Materials Database"}, "values": {"filled_shells": {"Zn 3d": {"electrons_per_atom": 9.9, "centre_eV": -7.83, "lower_mark_eV": -8.2, "upper_mark_eV": -7.3}, "Ge 4s": {"electrons_per_atom": 1.3, "centre_eV": -10.03, "lower_mark_eV": -12.8, "upper_mark_eV": -5.5}, "Ge 4p": {"electrons_per_atom": 2.7, "centre_eV": -4.5, "lower_mark_eV": -9.8, "upper_mark_eV": -2.0}, "Si 3p": {"electrons_per_atom": 2.7, "centre_eV": -4.69, "lower_mark_eV": -9.8, "upper_mark_eV": -2.1}, "P 3p": {"electrons_per_atom": 3.6, "centre_eV": -5.11, "lower_mark_eV": -9.3, "upper_mark_eV": -2.3}}, "states_at_the_fermi_level_per_eV_per_atom": 0.15, "mean_states_per_eV_per_atom_in_ranges_from_the_fermi_level": {"−1.5 to 0 eV": 0.087, "−0.3 to 0 eV": 0.1, "0 to 0.3 eV": 0.18, "0 to 1.5 eV": 0.39}, "shares_at_the_fermi_level_percent": {"Si 3p": 26, "P 3p": 20, "Ge 4p": 19, "Ge 4s": 8, "the rest": 27}, "states_at_the_fermi_level_per_eV_per_atom_of_its_element": {"Zn 3d": 0.005, "Ge 4s": 0.031, "Ge 4p": 0.077, "Si 3p": 0.077, "P 3p": 0.33}}, "ground_state": {"method": "r²SCAN", "program": "our DFT code", "energy_above_hull_meV_per_atom": 80, "magnetic_order": "none"}, "notes_on_the_results": {"notes": ["Within 1.5 eV of the Fermi level the density of states, per eV and atom and averaged over about 0.1 eV, is highest (0.59) at +1.40 eV. Unaveraged, it is under 0.002, as in a gap or a very light band, from about −0.78 to −0.33 eV.", "The remaining notes are on the crystal's structure and ground state.", "The ground state's Fermi level lies about 0.4 eV above a gap of about 0.4 eV, with 1 electron between them for every 32 atoms."]}, "run_times": {"this_property": ["Our DFT code, r²SCAN single point with density of states (32 atoms, 96 k-points, 539-point k-mesh for the density of states): 23 min on 16 vCPUs (Intel Xeon)."]}}